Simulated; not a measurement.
{"formula": "GeO2", "space_group": "P3_121", "property": "a dopant's or impurity's charge states, levels and formation energy", "of": {"defect": "interstitial Mn"}, "series": ["Guests between the atoms in GeO2 (P3_121)", "Mn between the atoms in different crystals"], "results": {"r²SCAN": {"method": {"name": "r²SCAN supercell at one k-point, searched from several starting structures in PBEsol, corrected for its size, and set against HSE06's band edges", "program": "VASP 6.6.1 for the supercells and the alignment of the band edges, and our DFT code for the host's permittivities, gap in HSE06 and competing phases, with our own scripts for the search, the relaxations and the size correction", "known_error": "As it's run here, against 10 measured levels of interstitials (all in Si or Ge), this method was 0.08 eV off on average, or 7% of the gap (18% at worst), where guessing mid-gap is 27% off. Any that it didn't find in the gap (2) count as at its edge. That passed our mark. The tests of the method as it's run here weren't blind: the calculation, and our rules for which values count, were refined after results on those cases had been seen, though nothing was fitted to them. Formation energies were checked only for 8 interstitial 3d metals in Si, and were 0.43 eV (16%) from measured ones on average, and mostly too low.", "formation_energies": "They are VASP's, and aren't shifted to our DFT code's, since no repeat in that code gave one. Only one of the host's elements is set by our DFT code's formation energy of the host. VASP's PAW files here are lighter, and on 247 binary compounds such files' formation energies differed from our DFT code's by 2% on average, but by up to 0.6 eV an ion in oxides."}, "values": {"stable_charges": null, "transition_levels": null, "formation_energy_with_fermi_level_at_valence_band_top_eV": null, "formation_energy_with_fermi_level_in_mid_gap_eV": null}}, "HSE06": {"method": {"name": "HSE06 supercell at one k-point, with the atoms relaxed from where r²SCAN left them after a search in PBEsol, and corrected for its size", "program": "Our DFT code, after the semilocal runs in VASP 6.6.1, with our own scripts for the search, the relaxations and the size correction", "known_error": "As it's run here, against 9 measured levels of interstitials (all in Si or Ge), this method was 0.13 eV off on average, or 12% of the gap (28% at worst), where guessing mid-gap is 26% off. Any that it didn't find in the gap (2) count as at its edge. That missed our pass mark, since it lacked over a fifth of the levels. It gave no value for 1 more. The tests of the method as it's run here weren't blind: the calculation, and our rules for which values count, were refined after results on those cases had been seen, though nothing was fitted to them."}, "values": {"stable_charges": null, "transition_levels": null}}, "DD-RSH-CAM": {"method": {"name": "DD-RSH-CAM supercell at one k-point, with the atoms relaxed from where r²SCAN left them after a search in PBEsol, and corrected for its size", "program": "Our DFT code, after the semilocal runs in VASP 6.6.1, with our own scripts for the search, the relaxations and the size correction", "known_error": "As it's run here, against 9 measured levels of interstitials (all in Si or Ge), this method was 0.23 eV off on average, or 20% of the gap (54% at worst), and mostly too high, where guessing mid-gap is 26% off. Any that it didn't find in the gap (2) count as at its edge. That missed our pass mark, since it lacked over a fifth of the levels. It gave no value for 1 more. The tests of the method as it's run here weren't blind: the calculation, and our rules for which values count, were refined after results on those cases had been seen, though nothing was fitted to them."}, "values": {"stable_charges": null, "transition_levels": null}}}, "agreement": "No functional gave this defect settled charges or levels, so there are none to compare.", "explaining_quantities": {"about": "These are for the first supercell, and the charges that came out stable, except those whose energy is only an estimate. Each functional relaxes from the last one's structure, and stops once it's predicted to gain under 8 meV more (16 in r²SCAN, after its first step), so distances may be a few hundredths of an Å off its own minimum, or still the last one's. One k-point can split bonds that should be equal, by as much as 6% for a soft centre in a narrow gap, and so a splitting of that size doesn't show a real distortion. A guest's move off its site may be false too. Orbitals are Kohn–Sham ones at the supercell's one k-point, which misses the band edges, and count from that functional's own valence-band top with no correction for the cell's charge, so they aren't transition levels. The nearest atoms needn't all be bonded.", "host_band_edges_on_r²SCAN's_structure_with_the_mean_potentials_aligned": {"r²SCAN": {"valence_band_top_eV": 0.0, "conduction_band_bottom_eV": 4.24}, "HSE06": {"valence_band_top_eV": -0.88, "conduction_band_bottom_eV": 4.61}}, "r²SCAN": {"moments_and_shares": "within VASP's atomic spheres", "by_charge": {"+4": {"is_settled": false, "nearest_atoms_Å": {"O": [1.74, 1.78, 1.92, 1.99, 2.12]}, "largest_move_of_a_host_atom_Å": 1.32, "the_cell's_moment_μB": 3, "moment_on_the_guest_μB": 2.91, "highest_filled_orbital": {"eV": 0.24, "percent_on_the_guest": 6}, "lowest_empty_orbital": {"eV": 1.56, "percent_on_the_guest": 58}}, "+2": {"is_settled": false, "nearest_atoms_Å": {"O": [2.06, 2.06, 2.17, 2.17, 2.45, 2.46]}, "largest_move_of_a_host_atom_Å": 0.32, "the_cell's_moment_μB": 5, "moment_on_the_guest_μB": 4.53, "highest_filled_orbital": {"eV": 1.08, "percent_on_the_guest": 72}, "lowest_empty_orbital": {"eV": 4.2, "percent_on_the_guest": 2}}, "0": {"is_settled": false, "nearest_atoms_Å": {"O": [2.02, 2.09, 2.11, 2.13, 2.21]}, "largest_move_of_a_host_atom_Å": 1.19, "the_cell's_moment_μB": 5, "moment_on_the_guest_μB": 4.48, "highest_filled_orbital": {"eV": 2.57, "percent_on_the_guest": 64}, "lowest_empty_orbital": {"eV": 4.55, "percent_on_the_guest": 1}}}}, "HSE06": {"moments_and_shares": "Hirshfeld's and Voronoi's, in our DFT code", "by_charge": {"+4": {"is_settled": false, "nearest_atoms_Å": {"O": [1.72, 1.76, 1.92, 1.99]}, "largest_move_of_a_host_atom_Å": 1.36, "the_cell's_moment_μB": 3, "moment_on_the_guest_μB": 3.01, "highest_filled_orbital": {"eV": 0.21, "percent_on_the_guest": 0}, "lowest_empty_orbital": {"eV": 2.77, "percent_on_the_guest": 46}}, "+3": {"is_settled": false, "nearest_atoms_Å": {"O": [1.95, 1.95, 2.02, 2.03, 2.17, 2.18]}, "largest_move_of_a_host_atom_Å": 0.72, "the_cell's_moment_μB": 4, "moment_on_the_guest_μB": 3.73, "highest_filled_orbital": {"eV": -0.06, "percent_on_the_guest": 0}, "lowest_empty_orbital": {"eV": 2.79, "percent_on_the_guest": 60}}, "+2": {"is_settled": false, "nearest_atoms_Å": {"O": [2.08, 2.08, 2.19, 2.19, 2.41, 2.42]}, "largest_move_of_a_host_atom_Å": 0.32, "the_cell's_moment_μB": 5, "moment_on_the_guest_μB": 4.58, "highest_filled_orbital": {"eV": 0.55, "percent_on_the_guest": 55}, "lowest_empty_orbital": {"eV": 5.74, "percent_on_the_guest": 2}}, "0": {"is_settled": false, "nearest_atoms_Å": {"O": [2.01, 2.13, 2.13, 2.15, 2.22]}, "largest_move_of_a_host_atom_Å": 1.29, "the_cell's_moment_μB": 5, "moment_on_the_guest_μB": 4.55, "highest_filled_orbital": {"eV": 2.58, "percent_on_the_guest": 2}, "lowest_empty_orbital": {"eV": 6.11, "percent_on_the_guest": 1}}}}}, "structure": {"host": {"relaxed_in": "r²SCAN", "relaxed_by": "our DFT code", "cell": {"a": 4.988, "c": 5.674}, "sites": [["Ge", "3a", 0.4511, 0, "1/3"], ["O", "6c", 0.093, 0.6968, 0.4232]], "starting_structure": "a measured one from the Crystallography Open Database"}, "defect_in_r²SCAN": {"supercell_vectors_Å": [[-4.988, -8.639, 0.0], [-9.975, 0.0, 0.0], [0.0, 0.0, -11.349]], "the_16_nearest_atoms_from_the_guest_by_charge_Å": {"+4, not settled": [["O", -0.92, 0.89, -1.18], ["O", -0.57, -0.63, 1.56], ["O", 0.13, 1.6, 1.06], ["O", -0.74, -1.7, -0.73], ["O", 2.12, -0.04, -0.01], ["Ge", -0.13, 0.74, 2.68], ["O", 1.67, 0.43, -2.54], ["Ge", -2.49, -1.83, -0.22], ["Ge", -2.71, 1.07, -1.19], ["O", -3.14, -0.23, -0.04], ["Ge", 2.66, 1.18, -1.28], ["Ge", 1.0, 3.13, 0.62], ["Ge", 0.12, -3.26, -1.25], ["O", 2.08, 2.74, -0.72], ["O", 2.09, -2.62, 1.07], ["Ge", 3.21, -1.35, 0.65]], "+2, not settled": [["O", -1.18, -1.65, -0.38], ["O", 2.02, 0.2, 0.38], ["O", -1.24, 1.18, -1.34], ["O", -0.4, 1.66, 1.34], ["O", 1.16, 0.5, -2.1], ["O", -1.01, -0.76, 2.11], ["Ge", 2.27, 1.36, -0.99], ["Ge", -2.31, -1.28, 1.0], ["Ge", -0.42, 0.77, -2.9], ["Ge", -0.46, 0.75, 2.91], ["O", 1.55, 2.86, -0.43], ["O", -3.24, 0.09, 0.44], ["Ge", -3.0, 1.16, -0.96], ["Ge", 0.49, 3.18, 0.96], ["O", 1.18, -2.81, -1.42], ["O", 1.84, -2.43, 1.43]], "0, not settled": [["O", 1.97, 0.13, 0.41], ["O", 0.72, 0.33, -1.93], ["O", -1.22, -1.72, -0.18], ["O", -1.5, 1.12, -1.01], ["O", -0.48, 1.46, 1.59], ["Ge", -0.91, 0.6, -2.63], ["Ge", 2.25, 1.32, -1.27], ["O", -1.2, -0.99, 2.49], ["Ge", -2.36, -1.38, 1.19], ["O", 1.33, 2.67, -0.33], ["Ge", 0.44, 2.94, 1.13], ["Ge", -0.53, 0.52, 3.12], ["Ge", 2.9, -1.21, 1.07], ["O", 1.09, -2.92, -1.23], ["Ge", -0.57, -3.28, -0.78], ["O", -3.39, -0.09, 0.65]]}}}, "notes": {"on all the methods": ["Charges from +7 to −3 were calculated, in a supercell of 72 atoms whose images lie 10.0 Å apart. There, at one mean-value k-point, away from Γ, VASP relaxed 88 defect structures with PBEsol, and then, with r²SCAN, the best at each charge that the defect held. A relaxation stops, often at its first step in the second functional, once it is predicted to gain under 4 meV more in the first or 8 meV in the second (16 after its first step), and that gain is counted. One that runs out of steps may have up to 50 meV left. The size correction (after Kumagai and Oba) uses a static permittivity of 5.9 to 6.0 by axis.", "Only its likeliest places were calculated, so a lower one may have been missed.", "A guest that takes a host atom's site, and leaves that atom between the others, can count as this defect too, but the search often misses such forms. The values aren't compared with those of the two as separate defects, which may cost less.", "Every value leaves out spin–orbit coupling, which in r²SCAN hardly changes the host's gap.", "The host was relaxed with its symmetry kept. On a coarser k-mesh that both codes took, VASP's gap with the supercell's PAW files differs from our DFT code's in HSE06 by −0.032 eV (−0.6%), and in DD-RSH-CAM by −0.039 eV (−0.5%).", "DD-RSH-CAM's share of exact exchange comes from the electronic permittivity in r²SCAN, and wasn't made self-consistent. Fitted to the screening in the random-phase approximation on r²SCAN's bands, its inverse range is 1.37 Å⁻¹.", "The search can miss a lower structure. In the quickest 59 settled defects of a random sample, twelve further random starting structures at each charge that they held lowered the least energy at some Fermi level by over 0.1 eV in 8, in r²SCAN's first supercell, and by up to 1.3 eV (26% of that gap). This record's search had no such random structures.", "To scale any error here, 0.1 eV is 1.8% of this crystal's gap in HSE06. The tests and other runs of ours that the methods' notes cite mostly used earlier builds of the programs."], "on r²SCAN": ["The band edges are HSE06's, by our DFT code, 5.5 eV apart, with the top placed by VASP. Aligned by the mean electrostatic potential, HSE06's valence-band top lies 0.88 eV below r²SCAN's, and its conduction-band bottom 0.37 eV above r²SCAN's, whose gap is 4.24 eV with the supercell's settings. Unless it is said below, a deep level stays put while those edges move, so its depth changes by that edge's shift.", "The defect's levels aren't settled, since at a charge of +7 a rearrangement reached the far half of the cell. Started from the same rearrangement, the perfect supercell gains nothing that matters in PBEsol, so the rearrangement is the defect's own, and reaches too far for this cell.", "The study goes on without counting those runs of the defect, so none of the numbers below is settled. As the Fermi level rises through the gap, the defect's charge goes from +4 to +2, then 0. (+4/+2) lies 0.63 eV above the valence-band top and 4.85 eV below the conduction-band bottom. It takes more than one electron at once, but there the charge +3 lies 0.04 eV higher, so near that a negative U isn't shown. (+2/0) lies 4.17 eV above the valence-band top and 1.31 eV below the conduction-band bottom. It takes more than one electron at once (negative U), and there the charge +1 lies 0.76 eV higher.", "At a charge of +2, with five unpaired electrons and 96% of the atoms' spin on one Mn, it has 6 O at 2.06 to 2.46 Å. At a charge of +4, with three unpaired electrons and 93% of the atoms' spin on one Mn, it has 4 O at 1.74 to 1.99 Å, and 2 Ge atoms have moved 1.3 Å away from it. At a charge of 0, with five unpaired electrons and 95% of the atoms' spin on one Mn, it has 5 O at 2.02 to 2.21 Å, and one O atom has moved 1.2 Å away from it.", "Formation energy, not settled: −0.12 eV with the Fermi level in mid-gap (−6.87 eV at the valence-band top and 2.74 eV at the conduction-band bottom), under the conditions of growth that favour the defect most, with a chemical potential, counted from the element at 0 K, of −1.72 eV for Mn, in equilibrium with elemental Ge and solid Mn₂Ge₃O₈ from Alexandria. Where the energy is below zero, the defect would form until it had moved the Fermi level.", "At a charge of +4 the defect can capture an electron from the conduction-band bottom, which frees 4.81 eV. Its luminescence isn't settled, since its levels aren't, so these numbers are only for information. The atoms then move, by 17.6 amu^½ Å in mass-weighted distance, and give 1.00 eV to phonons, so the emission peaks at 3.82 eV. By the forces that set off that motion, the phonons' mean energy is 57 meV, and so the Huang–Rhys factor is 18. That makes the band 0.56 eV wide at half its height in the cold, and 0.63 eV at 300 K. The two states' parabolas cross 3.6 eV up, which is the classical barrier to capture without light. Any error in HSE06's gap passes into these energies. This capture is at the level (+4/+3), 0.67 eV above the valence-band top and 4.81 eV below the conduction-band bottom. That isn't among the levels above, since the state at a charge of +3 misses being stable by 0.04 eV where it comes nearest. In that state, with four unpaired electrons and 94% of the atoms' spin on one Mn, it has 6 O at 1.96 to 2.18 Å, and 2 O atoms have moved 0.8 Å towards it.", "At a charge of +7 at least one starting structure didn't settle, or moved atoms too far out for this cell, and is left out. Where Mn has a partly filled d or f shell, its levels are less sure, since r²SCAN misplaces such a shell.", "These further numbers aren't settled. Another state at a charge of +7 isn't counted, since a rearrangement reached the far half of the cell. If it is counted, then by r²SCAN's own states, at +7, +6, +5, +4, +3, +2, +1, 0, −1, −2 and −3, the uncounted state at a charge of +7 misses being stable by 1.67 eV.", "The chemical potentials rest on energies at 0 K in r²SCAN, by our DFT code, of the elements, the host and any competing phases, each relaxed within its symmetry and searched for lower magnetic states in small cells. Those phases were picked from lists of known and predicted crystals by earlier calculations and learned potentials' estimates, so one may have been missed. Unmeasured cells that seem to be only the host with a little of the guest weren't counted.", "The potentials depend on a compound of which our lists have no measured structure. If it isn't really so stable, the defect would usually cost less.", "Only the nearest neighbours are listed, so longer bonds may be left out."], "on HSE06": ["The defect's levels aren't settled, since at a charge of +7 a rearrangement reached the far half of the cell. Started from the same rearrangement, the perfect supercell gains nothing that matters in PBEsol, so the rearrangement is the defect's own, and reaches too far for this cell. The study goes on without counting those runs of the defect, so none of the numbers below is settled.", "Our DFT code then relaxed the perfect cell and 15 of the defect's structures in HSE06, on the same lattice. The perfect cell's atoms moved by up to 0.06 Å, which gained 0.86 eV, and the defect's structures were given the same moves beforehand. The valence-band top and the gap of 5.58 eV are HSE06's by our DFT code for the crystal's own cell, whose atoms were relaxed likewise, but on a k-mesh and with its symmetry kept. That widened the gap by 0.10 eV.", "At each structure's end our DFT code searched for a lower electronic state, with the net spin free. The atoms were held in that search, so it can miss a state that is lower only once they have moved. At a charge of +7 the state that counts is that search's, with two unpaired electrons, and lies 0.12 eV below the state with four unpaired electrons from which the search began, which is part of its gain on relaxing.", "As the Fermi level rises through the gap, the defect's charge goes from +4 to +3, then +2, then 0. (+4/+3) lies 0.18 eV above the valence-band top and 5.41 eV below the conduction-band bottom. (+3/+2) lies 0.18 eV above the valence-band top and 5.40 eV below the conduction-band bottom. (+2/0) isn't settled: at a charge of +1, a further electron may well be held like the one before it, but this method can't show by how much. Whatever that state's energy, the charges +2 and 0 cross 4.37 eV above the valence-band top and 1.21 eV below the conduction-band bottom. The charge of 0 may not be stable at all, since the state at a charge of +1 may lie lower.", "Counting from the valence-band top, the study from r²SCAN's energies, in HSE06's gap of 5.49 eV on r²SCAN's structure, has (+4/+2) at 0.63 eV; (+2/0) at 4.17 eV.", "At a charge of +3, with four unpaired electrons and 93% of the atoms' spin on one Mn, it has 6 O at 1.95 to 2.18 Å, and 2 O atoms have moved 0.7 Å towards it. At a charge of +4, with three unpaired electrons and 91% of the atoms' spin on one Mn, it has 4 O at 1.72 to 1.99 Å, and 2 Ge atoms have moved 1.3 to 1.4 Å away from it. At a charge of +2, with five unpaired electrons and 92% of the atoms' spin on one Mn, it has 6 O at 2.08 to 2.42 Å. At a charge of 0, with five unpaired electrons and 91% of the atoms' spin on one Mn, it has 5 O at 2.01 to 2.22 Å, and one O atom has moved 1.3 Å away from it.", "The defect's own relaxation in HSE06 gained 2.25 eV at +7, 1.17 eV at +6, 0.36 eV at +5, 0.28 eV at +4, 0.08 eV at +3, 0.03 eV at +2, 0.16 eV at +1, 0.17 eV at 0, 0.12 eV at −1, 0.15 eV at −2 and 0.21 eV at −3.", "At a charge of +3 the defect can capture an electron from the conduction-band bottom, which frees 5.40 eV. Its luminescence isn't settled, since its levels aren't, so these numbers are only for information. The atoms then move, by 5.8 amu^½ Å in mass-weighted distance, and give 1.72 eV to phonons, so the emission peaks at 3.68 eV. Of that relaxation, 0.28 eV is the correction for the cell's size, mostly for the ions' polarisation beyond it. The motion and its forces are only those within the cell. By the forces that set off that motion, the phonons' mean energy is 64 meV, and so the Huang–Rhys factor is 27. That makes the band 0.78 eV wide at half its height in the cold, and 0.85 eV at 300 K. The two states' parabolas cross 2.0 eV up, which is the classical barrier to capture without light. Any error in HSE06's gap passes into these energies.", "At a charge of +7 at least one starting structure didn't settle, or moved atoms too far out for this cell, and is left out. Where Mn has a partly filled d or f shell, its levels are less sure, since its starting structures and spins come from semilocal functionals, and a hybrid too can misplace such a shell. That near the valence-band top, and at so high a charge, (+4/+3) and (+3/+2) may not lie in the gap at all, given the error of the correction for the cell's size.", "These further numbers aren't settled. Another state at a charge of +7 isn't counted, since a rearrangement reached the far half of the cell before the hybrid's own relaxation. If it is counted, then by HSE06's own states, at +7, +6, +5, +4, +3, +2, +1, 0, −1, −2 and −3, (+2/+1) lies 0.17 eV inside the conduction band, and the uncounted state at a charge of +7 misses being stable by 1.42 eV.", "Only the nearest neighbours are listed, so longer bonds may be left out."], "on DD-RSH-CAM": ["The defect's levels aren't settled, since at a charge of +7 a rearrangement reached the far half of the cell. Started from the same rearrangement, the perfect supercell gains nothing that matters in PBEsol, so the rearrangement is the defect's own, and reaches too far for this cell. The study goes on without counting those runs of the defect, so none of the numbers below is settled.", "Our DFT code then relaxed the perfect cell and 16 of the defect's structures in DD-RSH-CAM, on the same lattice. The perfect cell's atoms moved by up to 0.12 Å, which gained 3.44 eV, and the defect's structures were given the same moves beforehand. The valence-band top and the gap of 8.38 eV are DD-RSH-CAM's by our DFT code for the crystal's own cell, whose atoms were relaxed likewise, but on a k-mesh and with its symmetry kept. That widened the gap by 0.43 eV. DD-RSH-CAM's share of exact exchange falls from 100% at short range to 34% at long range, which is the inverse of the crystal's electronic permittivity, and is half way between at 0.3 Å.", "At each structure's end our DFT code searched for a lower electronic state, with the net spin free. The atoms were held in that search, so it can miss a state that is lower only once they have moved. For the states that count it found none more than 0.03 eV lower.", "Its levels in DD-RSH-CAM aren't settled, since not every run finished soundly.", "Counting from the valence-band top, the study from r²SCAN's energies, in HSE06's gap of 5.5 eV, has (+4/+2) at 0.63 eV; (+2/0) at 4.17 eV. That puts (+4/+2) 4.85 eV and (+2/0) 1.31 eV below HSE06's conduction-band bottom.", "These further numbers aren't settled. Another state at a charge of +7 isn't counted, since a rearrangement reached the far half of the cell before the hybrid's own relaxation. Another state at a charge of +7 isn't counted, since our DFT code's search led to an electronic state 4.73 eV lower, for which there is no sound result. If they are counted, then by DD-RSH-CAM's own states, at +7, +6, +5, +4, +3, +2, +1, 0, −1, −2 and −3, (+7/+6) lies 0.27 eV above the valence-band top, (+6/+4) lies 0.95 eV above the valence-band top, (+4/+2) lies 1.24 eV above the valence-band top, (+2/0) lies 2.04 eV below the conduction-band bottom, (0/−2) lies 0.50 eV below the conduction-band bottom, the uncounted state at a charge of +7 misses being stable by 3.83 eV and the uncounted state at a charge of +7 misses being stable by 3.71 eV."]}, "run_times": ["HSE06 single point, with a search for lower states, in our DFT code, 2 runs (72 to 73 atoms): 269 to 773 s each on 8 vCPUs (AMD EPYC, Intel Xeon).", "HSE06 relaxation, with a search for lower states, in our DFT code, 17 runs (72 to 73 atoms): 606 to 10,341 s each on 8 vCPUs (AMD EPYC, Intel Xeon).", "HSE06 band edges of the host in our DFT code (9 atoms): 13 s on 16 vCPUs (AMD EPYC).", "HSE06 relaxation of the host's own cell in our DFT code (9 atoms): 27 s on 8 vCPUs (AMD EPYC).", "HSE06 band edges of the host in our DFT code (9 atoms): 71 s on 8 vCPUs (Intel Xeon).", "DD-RSH-CAM single point, with a search for lower states, in our DFT code (72 atoms): 865 s on 8 vCPUs (Intel Xeon).", "DD-RSH-CAM relaxation, with a search for lower states, in our DFT code, 17 runs (72 to 73 atoms): 1,255 to 23,715 s each on 8 vCPUs (AMD EPYC, Intel Xeon).", "DD-RSH-CAM band edges of the host in our DFT code (9 atoms): 24 s on 16 vCPUs (AMD EPYC).", "DD-RSH-CAM relaxation of the host's own cell in our DFT code (9 atoms): 123 s on 8 vCPUs (Intel Xeon).", "DD-RSH-CAM band edges of the host in our DFT code (9 atoms): 52 s on 8 vCPUs (Intel Xeon)."]}